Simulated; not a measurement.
{"formula": "Zn2TaMoO6", "space_group": "P2_1/m", "property": "electric field gradients and quadrupole couplings", "method": {"name": "r²SCAN+U (U = 2.7 eV on Mo)", "program": "dft", "known_error": "In our tests on 74 crystals, none a known magnet or with a U, 83 quadrupole couplings lay typically 10% from the measured ones, but small ones can be far off, and in four salts with nearly degenerate d orbitals Fe's Mössbauer splittings were mostly 1.6 to 3 times too large."}, "notes": ["The gradients are for atoms at rest. Vzz is the tensor's principal value of largest size. A coupling is the size of eQVzz/h, for the isotope's tabulated quadrupole moment Q (Stone, IAEA, INDC(NDS)-0833, 2021). A site's number counts its element's sites in the structure's order.", "Spin–orbit coupling is left out, which can move the gradients at and beside Ta. In our tests it moved some heavy elements' by next to nothing, and Bi's in Bi₂Se₃ by over half.", "The gradients are those of the magnetic state, whose order, uneven filling of the orbitals or slight distortion can give a site a gradient or an asymmetry that the structure's symmetry forbids. Where it makes a site's atoms differ, the largest is given. An NQR line leaves out the hyperfine field of that order, which would split it.", "The remaining notes are on the crystal's structure and ground state.", "The gap in r²SCAN+U may be too narrow, but a U on Mo or W can also open a gap in a crystal that is really a metal.", "r²SCAN+U can choose the wrong magnetic order, or give one to a crystal that really has none."], "caution": "Some of these results are doubtful; see the notes after them.", "structure": {"cell": {"a": 5.316, "b": 7.727, "c": 5.324, "beta": 91.67}, "sites": [["Zn", "2e", 0.0327, 0.25, 0.5042], ["Zn", "2e", 0.5189, 0.25, 0.9796], ["Ta", "2a", 0, 0, 0], ["Mo", "2d", 0.5, 0, 0.5], ["O", "2e", 0.3969, 0.25, 0.623], ["O", "2e", 0.9207, 0.25, 0.8768], ["O", "4f", 0.1619, 0.5666, 0.6851], ["O", "4f", 0.3217, 0.0686, 0.1531]], "relaxed_in": "r²SCAN+U (U = 2.7 eV on Mo)", "starting_structure": "a calculated one from the Alexandria database"}, "values": {"sites": {"Zn1": {"Vzz_1e21_V_per_m2": -6.27, "asymmetry": 0.69, "Vzz_axis": "at 45° to its shortest bond (to O)", "isotope": "67Zn", "quadrupole_coupling_size_MHz": 18.5, "highest_NQR_line_MHz": 5.16}, "Zn2": {"Vzz_1e21_V_per_m2": -4.17, "asymmetry": 0.78, "Vzz_axis": "at 41° to its shortest bond (to O)", "isotope": "67Zn", "quadrupole_coupling_size_MHz": 12.3, "highest_NQR_line_MHz": 3.38}, "Ta": {"Vzz_1e21_V_per_m2": 40.9, "asymmetry": 0.29, "isotope": "181Ta", "quadrupole_coupling_size_MHz": 3138, "highest_NQR_line_MHz": 667}, "Mo": {"Vzz_1e21_V_per_m2": 4.54, "asymmetry": 0.83, "isotope": "95Mo", "quadrupole_coupling_size_MHz": 2.41, "highest_NQR_line_MHz": 0.657}, "O1": {"Vzz_1e21_V_per_m2": -3.82, "asymmetry": 0.75, "isotope": "17O", "quadrupole_coupling_size_MHz": 2.37, "highest_NQR_line_MHz": 0.651}, "O2": {"Vzz_1e21_V_per_m2": -2.43, "asymmetry": 0.32, "isotope": "17O", "quadrupole_coupling_size_MHz": 1.5, "highest_NQR_line_MHz": 0.442}, "O3": {"Vzz_1e21_V_per_m2": -2.69, "asymmetry": 0.45, "isotope": "17O", "quadrupole_coupling_size_MHz": 1.67, "highest_NQR_line_MHz": 0.482}, "O4": {"Vzz_1e21_V_per_m2": 3.59, "asymmetry": 0.93, "isotope": "17O", "quadrupole_coupling_size_MHz": 2.22, "highest_NQR_line_MHz": 0.594}}}, "ground_state": {"method": "r²SCAN+U", "program": "dft", "energy_above_hull_meV_per_atom": 84, "magnetic_order": "antiferromagnetic"}, "notes_on_the_results": {"notes": ["Where the asymmetry is near 1, Vzz's sign and axis say little."]}, "run_times": {"this_property": ["r²SCAN+U single point with electric field gradients (40 atoms, 96 k-points, spin-polarised): 47 s on 16 vCPUs (AMD EPYC)."]}}